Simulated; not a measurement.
{"formula": "Ca2InSi2", "space_group": "P4/mbm", "property": "orbital make-up of the electronic states", "method": {"name": "r²SCAN, with Löwdin's projections of the states", "program": "our DFT code", "known_error": "In our tests on 61 crystals, our DFT code and VASP agreed within 0.05 eV on a centre and 1 point on a share nine times in ten, but another choice of orbitals often changes a share by 10 to 60% of itself, and typically moves a centre by 0.1 eV, or by 0.3 for an early metal's d and 0.7 for a metal's p."}, "notes": ["Our DFT code projects the states on free atoms' orbitals, made orthogonal by Löwdin's method, and our own script averages over energy, so counts and shares are approximate.", "A shell's centre is the mean energy of the middle 80% of its filled states, over all its element's atoms, and its marks are the means around their 10% and 90% points. Its count includes its share of the bonds, so a formally empty shell has one too.", "Energies are from the Fermi level, and states are counted down to −17 eV. A shell may have gaps between its marks, so its centre is a mean and needn't be a level. Weight in a distant band can pull a mark far out, and the centre too.", "Densities of states are of both spins, and are converged to about 5%, except beside narrow peaks and in dips. Those at the Fermi level are averaged over about 0.1 eV, so beside a steep edge they take in its tail.", "The rest of the states lies in shells that aren't named, such as most elements' outer s, or in no orbital, as between the atoms. Most metals' empty p shells aren't projected on, so their neighbours' counts and shares take in part of that weight.", "The empty d shell of Ca is projected on for the shares, and not for the counts.", "The d shell of Ca is wide enough to take in part of the neighbours' states, so its weight at the Fermi level can be too high.", "These states are calculated without spin–orbit coupling, which would split In 5p."], "structure": {"cell": {"a": 7.149, "c": 4.527}, "sites": [["Ca", "4g", 0.176, 0.676, 0], ["In", "2b", 0, 0, 0.5], ["Si", "4h", 0.3835, 0.8835, 0.5]], "relaxed_in": "r²SCAN", "starting_structure": "a calculated one from the Alexandria database"}, "values": {"filled_shells": {"In 5s": {"electrons_per_atom": 1.3, "centre_eV": -5.71, "lower_mark_eV": -8.5, "upper_mark_eV": -1.7}, "In 5p": {"electrons_per_atom": 2.5, "centre_eV": -2.69, "lower_mark_eV": -7.6, "upper_mark_eV": -0.4}, "Si 3p": {"electrons_per_atom": 3.4, "centre_eV": -2.48, "lower_mark_eV": -6.1, "upper_mark_eV": -0.6}}, "states_at_the_fermi_level_per_eV_per_atom": 0.32, "mean_states_per_eV_per_atom_in_ranges_from_the_fermi_level": {"−1.5 to 0 eV": 0.49, "−0.3 to 0 eV": 0.47, "0 to 0.3 eV": 0.29, "0 to 1.5 eV": 0.33}, "shares_at_the_fermi_level_percent": {"Si 3p": 37, "Ca 3d": 36, "In 5p": 15, "In 5s": 4, "the rest": 7}, "states_at_the_fermi_level_per_eV_per_atom_of_its_element": {"Ca 3d": 0.29, "In 5s": 0.069, "In 5p": 0.24, "Si 3p": 0.3}}, "ground_state": {"method": "r²SCAN", "program": "our DFT code", "energy_above_hull_meV_per_atom": 58, "magnetic_order": "none"}, "notes_on_the_results": {"notes": ["Within 1.5 eV of the Fermi level the density of states, per eV and atom and averaged over about 0.1 eV, is highest (0.64) at the lower end of that range. Within 1.5 eV of the Fermi level it is lowest (0.24) at +0.80 eV."]}, "run_times": {"this_property": ["Our DFT code, r²SCAN single point with density of states, 2 runs (10 atoms, 200 k-points, 1,215-point k-mesh for the density of states): 12 to 13 s each on 16 vCPUs (AMD EPYC).", "Of these, the runs added for the analysis of the shells (methods run: r²SCAN) used 3.5 vCPU-minutes.", "Of these, the runs added for the analysis of the Fermi level (methods run: r²SCAN) used 3.2 vCPU-minutes.", "A calculation may also rest on runs that weren't added for it."]}}